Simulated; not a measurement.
{"formula": "ZnInGaO4", "space_group": "R3m", "property": "a dopant's or impurity's charge states, levels and formation energy", "of": {"defect": "Cr on Ga's site"}, "series": ["Guests on Ga's site in ZnInGaO4 (R3m)", "Cr on Ga's site in different crystals"], "results": {"r²SCAN": {"method": {"name": "r²SCAN supercell at one k-point, searched from several starting structures in PBEsol, corrected for its size, and set against HSE06's band edges, with the energies of the states that are stable or nearly so from a larger supercell of 175 atoms", "program": "VASP 6.6.1 for the supercells and the alignment of the band edges, and our DFT code for the host's permittivities, gap in HSE06 and competing phases, with our own scripts for the search, the relaxations and the size correction", "known_error": "As it's run here, against 45 measured levels of 3d metals on a site (19 in Si or Ge), this method was 0.21 eV off on average, or 17% of the gap (101% at worst), and mostly too high, where guessing mid-gap is 24% off. Any that it didn't find in the gap (8) count as at its edge. That missed our pass mark, since it often mistook the change from one guest to another. As it's run here, 30 levels of 3d metals were 0.19 eV from measured ones on average, or 22% of their mean depth, and mostly too high. Any that it didn't find in the gap (1) count as at its edge. The tests of the method as it's run here weren't blind: the calculation, and our rules for which values count, were refined after results on those cases had been seen, though nothing was fitted to them. With earlier builds and no larger supercell, a blind test passed our mark on 28 levels of Ti to Cu, nearly all in tetrahedral semiconductors, whose depths were 0.18 eV from measured ones on average (21% of the mean depth), though both in gaps of over 3.5 eV were 0.8 eV too high. Formation energies were checked only for 8 interstitial 3d metals in Si, and were 0.43 eV (16%) from measured ones on average, and mostly too low.", "formation_energies": "They are VASP's, all raised by 0.01 eV, which is our DFT code's difference from it on single points at a charge of +1, each with its own elements. That is because VASP's PAW files here are lighter."}, "values": {"host_band_gap_in_HSE06_eV": 3.03, "stable_charges": [3, 2, 1, 0], "transition_levels": [{"charges": "+3/+2", "above_valence_band_eV": 0.23, "below_conduction_band_eV": 2.8}, {"charges": "+2/+1", "above_valence_band_eV": 0.76, "below_conduction_band_eV": 2.27}, {"charges": "+1/0", "above_valence_band_eV": 1.96, "below_conduction_band_eV": 1.06}], "formation_energy_with_fermi_level_at_valence_band_top_eV": {"+3": -1.84, "+2": -1.62, "+1": -0.85, "0": 1.11}, "formation_energy_with_fermi_level_in_mid_gap_eV": 0.66, "growth_for_these_energies": {"favours_the_defect": "most", "chemical_potentials_from_elements_at_0_K_eV": {"Cr": -1.77, "Ga": -0.8}, "in_equilibrium_with": ["the phases into which the crystal would decompose, in its place", "solid ZnGa₂O₄ from the Materials Project", "solid ZnCr₂O₄ from the Materials Project"]}, "unpaired_electrons": {"+3": 0, "+2": 1, "+1": 2, "0": 3}, "capture_of_a_carrier": {"charge_before": 0, "captures": "hole", "zero_phonon_line_eV": 1.96, "relaxation_energy_eV": 0.96, "mean_phonon_energy_meV": 67, "huang_rhys_factor": 14.4, "classical_barrier_to_nonradiative_capture_eV": 0.26, "emission_peak_if_radiative_eV": 1.0, "emission_width_at_300_K_eV": 0.64}}, "bader_charges": {"method": "Bader's partition of r²SCAN's density in our DFT code, on VASP's structures and spins, in units of e. They are usually much smaller than formal charges.", "by_the_cell's_charge": {"+3": {"guest": 2.23, "atom_that_it_replaces": 1.99, "nearest_neighbours": [{"element": "O", "count": 5, "mean_charge": -1.08, "in_the_perfect_crystal": -1.33}]}, "+2": {"guest": 2.16, "atom_that_it_replaces": 1.99, "nearest_neighbours": [{"element": "O", "count": 5, "mean_charge": -1.15, "in_the_perfect_crystal": -1.33}]}, "+1": {"guest": 2.05, "atom_that_it_replaces": 1.99, "nearest_neighbours": [{"element": "O", "count": 5, "mean_charge": -1.23, "in_the_perfect_crystal": -1.33}]}, "0": {"guest": 1.86, "atom_that_it_replaces": 1.99, "nearest_neighbours": [{"element": "O", "count": 5, "mean_charge": -1.31, "in_the_perfect_crystal": -1.33}]}}}, "second_code": {"method": "Our DFT code repeated the stable states in r²SCAN as single points on VASP's structures and spins, with its own PAW files and its own energies of the elements. It then searched each for a lower electronic state, with the spin free and the atoms held. The structures, the band edges, any change in a larger supercell and any hydrogen-like estimate are taken from the first calculation, so those aren't checked.", "levels_above_valence_band": {"(+3/+2)": {"VASP_eV": 0.23, "dft_eV": 0.27, "difference_as_percent_of_the_gap": 1.2}, "(+2/+1)": {"VASP_eV": 0.76, "dft_eV": 0.78, "difference_as_percent_of_the_gap": 0.6}, "(+1/0)": {"VASP_eV": 1.96, "dft_eV": 1.98, "difference_as_percent_of_the_gap": 0.4}}, "formation_energy_from_the_elements_in_mid_gap": {"VASP_eV": -0.32, "dft_eV": -0.31, "difference_as_percent": 3.1}, "search_by_charge": {"+3": "It found no state more than 0.05 eV lower.", "+2": "It found no state more than 0.05 eV lower.", "+1": "It found no state more than 0.05 eV lower.", "0": "It found no state more than 0.05 eV lower."}}, "g0w0": {"method": "Our DFT code ran G₀W₀ from r²SCAN, without spin–orbit coupling, on the host's own cell, with a k-mesh of 9×9×3, and on the defect's closed shells, with the supercell's 63 sites and one k-point. A closed shell's quasiparticle gives the level with the atoms held, and our own code corrects that for the cell's size, taking its charge as a point. VASP's energy of the relaxation that follows is added where an electron leaves, and subtracted where one arrives. A level that takes several electrons at once is the mean of its steps. These levels weren't converged in the cell's size or checked against measurements, and a d or f level can depend strongly on the functional from which G₀W₀ starts.", "host's_gap_eV": 3.63, "levels": {"(+3/+2)": {"r²SCAN's_level_as_percent_of_HSE06's_gap": 8, "doubt": "Our DFT code warned of this quasiparticle, or it mixes several of r²SCAN's orbitals.", "G₀W₀'s_level_above_its_valence_band_eV": 0.39, "as_percent_of_its_gap": 11, "steps": [{"from_charge": 3, "to_charge": 2, "G₀W₀'s_level_with_the_atoms_held_eV": 0.98, "r²SCAN's_relaxation_energy_eV": 0.55, "change_in_a_larger_supercell_eV": -0.04}]}}}}, "HSE06": {"method": {"name": "HSE06 supercell at one k-point, with the atoms relaxed from where r²SCAN left them after a search in PBEsol, and corrected for its size, with r²SCAN's changes of energy in a larger supercell of 175 atoms", "program": "Our DFT code, after the semilocal runs in VASP 6.6.1, with our own scripts for the search, the relaxations and the size correction", "known_error": "As it's run here, against 45 measured levels of 3d metals on a site (19 in Si or Ge), this method was 0.18 eV off on average, or 16% of the gap (101% at worst), where guessing mid-gap is 24% off. Any that it didn't find in the gap (7) count as at its edge. That missed our pass mark, since it often mistook the change from one guest to another. As it's run here, 30 levels of 3d metals were 0.18 eV from measured ones on average, or 21% of their mean depth. Any that it didn't find in the gap (5) count as at its edge. The tests of the method as it's run here weren't blind: the calculation, and our rules for which values count, were refined after results on those cases had been seen, though nothing was fitted to them."}, "values": {"host_band_gap_eV": 3.06, "stable_charges": [2, 1, 0], "transition_levels": [{"charges": "+2/+1", "above_valence_band_eV": 0.19, "below_conduction_band_eV": 2.86}, {"charges": "+1/0", "above_valence_band_eV": 1.61, "below_conduction_band_eV": 1.44}], "capture_of_a_carrier": {"charge_before": 0, "captures": "hole", "zero_phonon_line_eV": 1.61, "relaxation_energy_eV": 1.21, "mean_phonon_energy_meV": 71, "huang_rhys_factor": 17.0, "classical_barrier_to_nonradiative_capture_eV": 0.03, "emission_peak_if_radiative_eV": null, "emission_width_at_300_K_eV": null}}}, "DD-RSH-CAM": {"method": {"name": "DD-RSH-CAM supercell at one k-point, with the atoms relaxed from where r²SCAN left them after a search in PBEsol, and corrected for its size, with r²SCAN's changes of energy in a larger supercell of 175 atoms", "program": "Our DFT code, after the semilocal runs in VASP 6.6.1, with our own scripts for the search, the relaxations and the size correction", "known_error": "As it's run here, against 42 measured levels of 3d metals on a site (19 in Si or Ge), this method was 0.23 eV off on average, or 19% of the gap (89% at worst), where guessing mid-gap is 24% off. Any that it didn't find in the gap (7) count as at its edge. That missed our pass mark, since it often mistook the change from one guest to another. It gave no value for 3 more. As it's run here, 27 levels of 3d metals were 0.44 eV from measured ones on average, or 51% of their mean depth. We count that as a miss. Any that it didn't find in the gap (7) count as at its edge. It gave no value for 3 more, which may be the harder ones. The tests of the method as it's run here weren't blind: the calculation, and our rules for which values count, were refined after results on those cases had been seen, though nothing was fitted to them."}, "values": {"host_band_gap_eV": 4.49, "stable_charges": [2, 1, 0, -1], "transition_levels": [{"charges": "+2/+1", "above_valence_band_eV": 0.3, "below_conduction_band_eV": 4.18}, {"charges": "+1/0", "above_valence_band_eV": 1.92, "below_conduction_band_eV": 2.56}, {"charges": "0/-1", "above_valence_band_eV": 4.45, "below_conduction_band_eV": 0.04}], "capture_of_a_carrier": {"charge_before": 1, "captures": "electron", "zero_phonon_line_eV": 2.56, "relaxation_energy_eV": 1.55, "mean_phonon_energy_meV": 88, "huang_rhys_factor": 17.7, "classical_barrier_to_nonradiative_capture_eV": 0.16, "emission_peak_if_radiative_eV": 1.01, "emission_width_at_300_K_eV": 0.9}}}}, "agreement": "The functionals r²SCAN, HSE06 and DD-RSH-CAM agree that this defect can turn positive (a donor level), but not on whether it can also turn negative (an acceptor level): in r²SCAN it is stable at a charge of +3, +2, +1 and 0; in HSE06 at +2, +1 and 0; in DD-RSH-CAM at +2, +1, 0 and −1. A level counts here however deep it is, and needn't dope the crystal. Of the levels that can be compared, (+1/0) differs most: r²SCAN, HSE06 and DD-RSH-CAM put it 65%, 53% and 43% of the way up their gaps, and differ by 22% of the gap. These results aren't independent: the hybrids start from r²SCAN's structures and spins, or from each other's, and try no other charge, and r²SCAN takes HSE06's band edges.", "formation_energy_from_the_elements_in_mid_gap": {"about": "The guest comes from its element at 0 K, and any atom that it replaces returns to its own, so no compound limits their chemical potentials. The Fermi level is in the middle of HSE06's gap, and each method has its own lowest charge there. The elements have r²SCAN's structures and magnetic orders in each method, but for weak moments and moves worth under 0.05 eV, and any change that r²SCAN found in a larger supercell is added in each. Unless it's noted otherwise, the r²SCAN and rev-vdW-DF2 values are VASP's, shifted by our DFT code's difference from it on single points in r²SCAN. The HSE06 value comes from the same code and supercells as its levels, with no dispersion forces. The rev-vdW-DF2 value comes from single points in VASP on r²SCAN's structures and spins, at each charge within 0.5 eV of the lowest in r²SCAN. HSE06's and rev-vdW-DF2's formation energies haven't been checked against measurements. HSE06's value rests on elemental Cr, and a hybrid is poorly suited to a magnetic metal.", "r²SCAN": {"program": "VASP, shifted towards our DFT code", "charge": 1, "energy_eV": -0.31}, "HSE06": {"program": "our DFT code", "charge": 1, "energy_eV": -0.13, "by_charge_with_fermi_level_at_valence_band_top_eV": {"+2": -1.85, "+1": -1.66, "0": -0.04}}, "rev-vdW-DF2": {"program": "VASP, shifted towards our DFT code", "charge": 1, "energy_eV": -0.2}, "agreement": {"on_the_sign": "they agree", "spread_eV": 0.18, "spread_as_percent_of_the_mean_size": 84}}, "explaining_quantities": {"about": "These are for the first supercell, and the charges that came out stable, except those whose energy is only an estimate. Each functional relaxes from the last one's structure, and stops once it's predicted to gain under 8 meV more (16 in r²SCAN, after its first step), so distances may be a few hundredths of an Å off its own minimum, or still the last one's. One k-point can split bonds that should be equal, by as much as 6% for a soft centre in a narrow gap, and so a splitting of that size doesn't show a real distortion. A guest's move off its site may be false too. Orbitals are Kohn–Sham ones at the supercell's one k-point, which misses the band edges, and count from that functional's own valence-band top with no correction for the cell's charge, so they aren't transition levels. The nearest atoms needn't all be bonded.", "host_band_edges_on_r²SCAN's_structure_with_the_mean_potentials_aligned": {"r²SCAN": {"valence_band_top_eV": 0.0, "conduction_band_bottom_eV": 1.76}, "HSE06": {"valence_band_top_eV": -0.96, "conduction_band_bottom_eV": 2.07}}, "host_static_permittivity_in_r²SCAN_principal_values": [9.4, 9.4, 13.0], "r²SCAN": {"moments_and_shares": "within VASP's atomic spheres", "nearest_atoms_of_the_replaced_atom_Å": {"O": [1.91, 1.91, 1.91, 1.95, 1.97]}, "by_charge": {"+3": {"nearest_atoms_Å": {"O": [1.72, 1.72, 1.73, 1.82, 1.88]}, "guest_off_its_site_Å": 0.04, "largest_move_of_a_host_atom_Å": 0.19, "the_cell's_moment_μB": 0, "highest_filled_orbital": {"eV": -0.34, "percent_on_the_guest": 1}, "lowest_empty_orbital": {"eV": 0.48, "percent_on_the_guest": 67}}, "+2": {"nearest_atoms_Å": {"O": [1.72, 1.77, 1.78, 1.88, 1.92]}, "guest_off_its_site_Å": 0.05, "largest_move_of_a_host_atom_Å": 0.16, "the_cell's_moment_μB": 1, "moment_on_the_guest_μB": 1.08, "highest_filled_orbital": {"eV": -0.06, "percent_on_the_guest": 45}, "lowest_empty_orbital": {"eV": 0.52, "percent_on_the_guest": 62}}, "+1": {"nearest_atoms_Å": {"O": [1.81, 1.81, 1.81, 1.94, 1.97]}, "guest_off_its_site_Å": 0.02, "largest_move_of_a_host_atom_Å": 0.11, "the_cell's_moment_μB": 2, "moment_on_the_guest_μB": 1.83, "highest_filled_orbital": {"eV": 0.24, "percent_on_the_guest": 51}, "lowest_empty_orbital": {"eV": 1.56, "percent_on_the_guest": 67}}, "0": {"nearest_atoms_Å": {"O": [1.92, 1.93, 1.93, 1.96, 1.98]}, "guest_off_its_site_Å": 0.04, "largest_move_of_a_host_atom_Å": 0.06, "the_cell's_moment_μB": 3, "moment_on_the_guest_μB": 2.57, "highest_filled_orbital": {"eV": 0.95, "percent_on_the_guest": 69}, "lowest_empty_orbital": {"eV": 2.53, "percent_on_the_guest": 78}}}}, "HSE06": {"moments_and_shares": "Hirshfeld's and Voronoi's, in our DFT code", "nearest_atoms_of_the_replaced_atom_Å": {"O": [1.91, 1.91, 1.91, 1.95, 1.97]}, "by_charge": {"+2": {"nearest_atoms_Å": {"O": [1.67, 1.75, 1.75, 1.86, 1.91]}, "guest_off_its_site_Å": 0.05, "largest_move_of_a_host_atom_Å": 0.2, "the_cell's_moment_μB": 1, "moment_on_the_guest_μB": 1.01, "highest_filled_orbital": {"eV": -0.21, "percent_on_the_guest": 6}, "lowest_empty_orbital": {"eV": 2.04, "percent_on_the_guest": 63}}, "+1": {"nearest_atoms_Å": {"O": [1.79, 1.79, 1.79, 1.93, 1.96]}, "guest_off_its_site_Å": 0.01, "largest_move_of_a_host_atom_Å": 0.12, "the_cell's_moment_μB": 2, "moment_on_the_guest_μB": 1.88, "highest_filled_orbital": {"eV": -0.01, "percent_on_the_guest": 21}, "lowest_empty_orbital": {"eV": 3.16, "percent_on_the_guest": 58}}, "0": {"nearest_atoms_Å": {"O": [1.92, 1.94, 1.94, 1.96, 1.97]}, "guest_off_its_site_Å": 0.04, "largest_move_of_a_host_atom_Å": 0.06, "the_cell's_moment_μB": 3, "moment_on_the_guest_μB": 2.71, "highest_filled_orbital": {"eV": 0.59, "percent_on_the_guest": 52}, "lowest_empty_orbital": {"eV": 4.1, "percent_on_the_guest": 16}}}}, "DD-RSH-CAM": {"moments_and_shares": "Hirshfeld's and Voronoi's, in our DFT code", "nearest_atoms_of_the_replaced_atom_Å": {"O": [1.91, 1.91, 1.91, 1.95, 1.96]}, "by_charge": {"+2": {"nearest_atoms_Å": {"O": [1.65, 1.74, 1.74, 1.86, 1.91]}, "guest_off_its_site_Å": 0.04, "largest_move_of_a_host_atom_Å": 0.23, "the_cell's_moment_μB": 1, "moment_on_the_guest_μB": 1.13, "highest_filled_orbital": {"eV": -0.17, "percent_on_the_guest": 0}, "lowest_empty_orbital": {"eV": 3.66, "percent_on_the_guest": 65}}, "+1": {"nearest_atoms_Å": {"O": [1.79, 1.79, 1.79, 1.92, 1.95]}, "guest_off_its_site_Å": 0.02, "largest_move_of_a_host_atom_Å": 0.13, "the_cell's_moment_μB": 2, "moment_on_the_guest_μB": 1.96, "highest_filled_orbital": {"eV": -0.12, "percent_on_the_guest": 2}, "lowest_empty_orbital": {"eV": 4.87, "percent_on_the_guest": 53}}, "0": {"nearest_atoms_Å": {"O": [1.92, 1.95, 1.95, 1.95, 1.96]}, "guest_off_its_site_Å": 0.03, "largest_move_of_a_host_atom_Å": 0.06, "the_cell's_moment_μB": 3, "moment_on_the_guest_μB": 2.76, "highest_filled_orbital": {"eV": 0.08, "percent_on_the_guest": 20}, "lowest_empty_orbital": {"eV": 5.59, "percent_on_the_guest": 1}}, "-1": {"nearest_atoms_Å": {"O": [2.02, 2.03, 2.08, 2.09, 2.09]}, "guest_off_its_site_Å": 0.01, "largest_move_of_a_host_atom_Å": 0.17, "the_cell's_moment_μB": 4, "moment_on_the_guest_μB": 3.65, "highest_filled_orbital": {"eV": 2.16, "percent_on_the_guest": 74}, "lowest_empty_orbital": {"eV": 5.68, "percent_on_the_guest": 1}}}}}, "structure": {"host": {"relaxed_in": "r²SCAN", "relaxed_by": "our DFT code", "cell": {"a": 3.311, "c": 25.765}, "sites": [["Zn", "3a", 0, 0, 0], ["In", "3a", 0, 0, 0.2157], ["Ga", "3a", 0, 0, 0.4317], ["O", "3a", 0, 0, 0.0977], ["O", "3a", 0, 0, 0.3553], ["O", "3a", 0, 0, 0.5074], ["O", "3a", 0, 0, 0.9235]], "starting_structure": "a calculated one from the Materials Project"}, "defect_in_r²SCAN": {"supercell_vectors_Å": [[-4.966, -8.601, 0.0], [4.966, -8.601, 0.0], [-1.655, -4.779, 8.588]], "the_16_nearest_atoms_from_the_guest_by_charge_Å": {"+3": [["O", 0.01, -1.72, -0.03], ["O", 1.5, 0.85, -0.03], ["O", -1.5, 0.86, -0.04], ["O", -0.01, 0.01, 1.82], ["O", -0.01, 0.01, -1.88], ["Zn", 1.67, 0.95, -2.63], ["Zn", 0.01, -1.92, -2.63], ["Zn", -1.67, 0.96, -2.67], ["Ga", -1.64, 2.91, -0.04], ["Ga", -3.35, -0.03, -0.04], ["Ga", 1.64, 2.92, -0.04], ["Ga", -1.7, -2.88, -0.04], ["Ga", 3.36, -0.04, -0.02], ["Ga", 1.71, -2.89, -0.02], ["In", 1.68, 0.97, 3.06], ["In", 0.0, -1.94, 3.06]], "+2": [["O", -1.49, 0.86, -0.02], ["O", 1.55, 0.85, -0.03], ["O", 0.04, -1.78, -0.03], ["O", 0.04, -0.02, 1.88], ["O", 0.03, -0.02, -1.92], ["Zn", 0.03, -1.93, -2.6], ["Zn", 1.69, 0.93, -2.61], ["Zn", -1.63, 0.94, -2.65], ["Ga", -1.62, 2.9, -0.03], ["Ga", -3.32, -0.05, -0.03], ["Ga", 1.68, 2.88, -0.04], ["Ga", -1.65, -2.89, -0.04], ["Ga", 1.72, -2.88, -0.02], ["Ga", 3.36, -0.05, -0.02], ["In", 0.03, -1.95, 3.03], ["In", 1.7, 0.94, 3.03]], "+1": [["O", -1.56, 0.9, -0.03], ["O", 0.0, -1.81, -0.02], ["O", 1.57, 0.9, -0.02], ["O", 0.0, 0.0, 1.94], ["O", 0.0, 0.0, -1.97], ["Zn", 1.65, 0.94, -2.59], ["Zn", 0.01, -1.9, -2.59], ["Zn", -1.65, 0.95, -2.59], ["Ga", -1.65, 2.88, -0.02], ["Ga", -3.32, -0.02, -0.01], ["Ga", -1.67, -2.87, -0.02], ["Ga", 1.65, 2.88, -0.02], ["Ga", 1.68, -2.87, -0.01], ["Ga", 3.32, -0.02, -0.01], ["In", 1.66, 0.96, 3.02], ["In", 0.0, -1.91, 3.02]], "0": [["O", -1.66, 0.96, -0.02], ["O", 1.63, 1.03, -0.01], ["O", -0.08, -1.93, -0.01], ["O", -0.02, 0.01, 1.96], ["O", -0.01, 0.0, -1.98], ["Zn", 1.62, 0.99, -2.54], ["Zn", -0.05, -1.91, -2.54], ["Zn", -1.67, 0.96, -2.53], ["Ga", 1.61, -2.86, 0.0], ["Ga", 3.28, 0.04, 0.0], ["Ga", -3.33, 0.01, 0.0], ["Ga", -1.68, 2.88, 0.0], ["Ga", -1.72, -2.86, 0.0], ["Ga", 1.62, 2.92, 0.0], ["In", -0.04, -1.89, 3.02], ["In", 1.62, 0.99, 3.02]]}}}, "notes": {"on all the methods": ["Charges from +3 to −1 were calculated, in a supercell of 63 atoms whose images lie 9.9 Å apart. There, at one mean-value k-point, away from Γ, VASP relaxed 54 defect structures with PBEsol, and then, with r²SCAN, the best at each charge that the defect held. A relaxation stops, often at its first step in the second functional, once it is predicted to gain under 4 meV more in the first or 8 meV in the second (16 after its first step), and that gain is counted. One that runs out of steps may have up to 50 meV left. The size correction (after Kumagai and Oba) uses a static permittivity of 9.4 to 13.0 by axis. Of the structures in PBEsol, 16 began from random distortions, at charges of +3, +2, +1 and 0. Where PBEsol left other forms near the best there, the lowest few were relaxed in r²SCAN too. That stage found no clearly lower state that is counted.", "Only the nearest neighbours are listed, so longer bonds may be left out.", "Every value leaves out spin–orbit coupling, which in r²SCAN narrows the host's gap by 0.02 eV (1%).", "The host was relaxed with its symmetry kept. On a coarser k-mesh that both codes took, VASP's gap with the supercell's PAW files differs from our DFT code's in HSE06 by −0.051 eV (−1.7%), and in DD-RSH-CAM by −0.065 eV (−1.5%). The conduction-band bottom is set by our DFT code's gap, so depths below it from VASP's cells would change by as much against VASP's own.", "DD-RSH-CAM's share of exact exchange comes from the electronic permittivity in r²SCAN, and wasn't made self-consistent. Fitted to the screening in the random-phase approximation on r²SCAN's bands, its inverse range is 1.45 Å⁻¹.", "The search can still miss a lower structure. In 91 settled defects of a random sample, twelve further random starting structures at each charge that they held lowered the least energy at some Fermi level by over 0.1 eV in 11, in r²SCAN's first supercell. The median of those falls was 0.4 eV (17% of the gap), and the largest 1.9 eV. Counting unstable charges too, 27 of 424 states fell by over 0.1 eV. This record's values include no such further random structures.", "To scale any error here, 0.1 eV is 3.3% of this crystal's gap in HSE06. The tests and other runs of ours that the methods' notes cite mostly used earlier builds of the programs."], "on r²SCAN": ["Aligned by the mean electrostatic potential, HSE06's valence-band top lies 0.96 eV below r²SCAN's, and its conduction-band bottom 0.32 eV above r²SCAN's, whose gap is 1.76 eV with the supercell's settings. Unless it is said below, a deep level stays put while those edges move, so its depth changes by that edge's shift.", "With r²SCAN, VASP also relaxed the states that are stable or nearly so in a larger supercell, of 175 atoms whose images lie 12.8 Å apart, and corrected them likewise. That changed their energies by +0.12 eV at +3, +0.08 eV at +2, +0.02 eV at +1 and +0.03 eV at 0. The results include those changes, while the structures and the relaxation that follows a capture are the first cell's. Any other charge takes the change of the nearest one that was repeated. Counting from the valence-band top, the first cell alone gave (+3/+2) at 0.27 eV; (+2/+1) at 0.82 eV; (+1/0) at 1.95 eV.", "At a charge of +3, it has 5 O at 1.72 to 1.88 Å, where Ga had 5 O at 1.91 to 1.97 Å. At a charge of +2, with one unpaired electron and 84% of the atoms' spin on one Cr, it has 5 O at 1.72 to 1.92 Å, where Ga had 5 O at 1.91 to 1.97 Å. At a charge of +1, with two unpaired electrons and 95% of the atoms' spin on one Cr, it has 5 O at 1.81 to 1.97 Å, where Ga had 5 O at 1.91 to 1.97 Å. At a charge of 0, with three unpaired electrons and 96% of the atoms' spin on one Cr, it has 5 O at 1.92 to 1.98 Å, where Ga had 5 O at 1.91 to 1.97 Å.", "These energies put the crystal 22 meV per atom above its competing phases of other formulas, which is within the functional's error, so it is taken as level with them, which narrows the chemical potentials' range or fixes them.", "At a charge of 0 the defect can capture a hole from the valence-band top, which frees 1.96 eV. The atoms then move, by 1.7 amu^½ Å in mass-weighted distance, and give 0.96 eV to phonons, so the emission peaks at 1.00 eV. Of that relaxation, 0.31 eV is the correction for the cell's size, mostly for the ions' polarisation beyond it. The motion and its forces are only those within the cell. By the forces that set off that motion, the phonons' mean energy is 67 meV, and so the Huang–Rhys factor is 14. That makes the band 0.60 eV wide at half its height in the cold, and 0.64 eV at 300 K. The two states' parabolas cross 0.26 eV up, which is the classical barrier to capture without light. Any error in HSE06's gap passes into these energies. Stiff modes rule the phonons' mean energy, so the Huang–Rhys factor is a lower bound. This isn't the light of a transition within Cr's own d or f shells, which wasn't calculated. The hole is taken from its band's edge, though by this method it first traps itself in this crystal, by perhaps 0.25 eV, which would lower the zero-phonon line by as much. In our tests of an earlier version of this method in GaN, emission peaks were 0.15 to 0.9 eV too low, or 4 to 26% of its gap.", "At a charge of +1 and −1 at least one starting structure didn't settle, or moved atoms too far out for this cell, and is left out. Where Cr has a partly filled d or f shell, its levels are less sure, since r²SCAN misplaces such a shell. That near the valence-band top, and at so high a charge, (+3/+2) may not lie in the gap at all, given the error of the correction for the cell's size.", "These numbers aren't settled, and are only for information. With the Fermi level at the valence-band top, the formation energy came out at 4.74 eV at a charge of −1.", "O₂ is taken as no richer than at 1000 K and 1 bar, and all else is at 0 K. With the Fermi level less than 0.85 eV above the valence-band top its energy is below zero, so it would form until it had pushed the Fermi level back.", "The size correction reaches 1.7 eV in the first supercell, so the energy at a charge of +3 is less sure. The level (+3/+2) lies inside r²SCAN's own valence band, and would leave the gap if it moved with that edge to HSE06's. The level (+2/+1) lies inside r²SCAN's own valence band, and would leave the gap if it moved with that edge to HSE06's. By this method, the last hole at a charge of +3 is bound hardly more deeply, if at all, than one that traps itself in the perfect crystal, which gains perhaps 0.25 eV with its self-interaction avoided. So it may belong or pass to the host, and that charge may not be stable. HSE06 often makes so wide a gap too narrow, by a few tenths of an eV or, in the widest, by over 2 eV, so levels may lie further from one edge or both than is given, and one just inside the true gap may be missed. The edges' error also passes into the formation energies of charged states, and of those with a shallow or localised carrier.", "The chemical potentials rest on energies at 0 K in r²SCAN, by our DFT code, of the elements, the host and any competing phases, each relaxed within its symmetry and searched for lower magnetic states in small cells. Those phases were picked from lists of known and predicted crystals by earlier calculations and learned potentials' estimates, so one may have been missed. Unmeasured cells that seem to be only the host with a little of the guest weren't counted.", "The formation energy depends only on the difference between the two chemical potentials, and other pairs may give the same."], "on HSE06": ["Our DFT code then relaxed the perfect cell and five of the defect's structures in HSE06, on the same lattice. The perfect cell's atoms moved by up to 0.01 Å, which gained 0.02 eV, and the defect's structures were given the same moves beforehand. The valence-band top and the gap of 3.06 eV are HSE06's by our DFT code for the crystal's own cell, whose atoms were relaxed likewise, but on a k-mesh and with its symmetry kept. That widened the gap by 0.03 eV.", "At each structure's end our DFT code searched for a lower electronic state, with the net spin free. The atoms were held in that search, so it can miss a state that is lower only once they have moved. For the states that count it found none more than 0.03 eV lower.", "With r²SCAN, VASP also relaxed the states that are stable or nearly so in a larger supercell, of 175 atoms whose images lie 12.8 Å apart, and corrected them likewise. That changed their energies by +0.12 eV at +3, +0.08 eV at +2, +0.02 eV at +1 and +0.03 eV at 0. HSE06 wasn't run in that cell, and its energies at those charges are given the same changes. Any other charge takes the change of the nearest one that was repeated.", "As the Fermi level rises through the gap, the defect's charge goes from +2 to +1, then 0. (+2/+1) lies 0.19 eV above the valence-band top and 2.86 eV below the conduction-band bottom. (+1/0) lies 1.61 eV above the valence-band top and 1.44 eV below the conduction-band bottom. No negative state was found to be stable in the gap (though the crossing (0/−1) lies only 0.40 eV inside the conduction band).", "Counting from the valence-band top, the study from r²SCAN's energies, in HSE06's gap of 3.03 eV on r²SCAN's structure, has (+3/+2) at 0.23 eV; (+2/+1) at 0.76 eV; (+1/0) at 1.96 eV.", "At a charge of +2, with one unpaired electron and 84% of the atoms' spin on one Cr, it has 5 O at 1.67 to 1.91 Å, where Ga had 5 O at 1.91 to 1.97 Å. At a charge of +1, with two unpaired electrons and 94% of the atoms' spin on one Cr, it has 5 O at 1.79 to 1.96 Å, where Ga had 5 O at 1.91 to 1.97 Å. At a charge of 0, with three unpaired electrons and 90% of the atoms' spin on one Cr, it has 5 O at 1.92 to 1.97 Å, where Ga had 5 O at 1.91 to 1.97 Å.", "The defect's own relaxation in HSE06 gained 0.14 eV at +3, 0.08 eV at +2, 0.02 eV at +1, 0.01 eV at 0 and 0.09 eV at −1.", "At a charge of 0 the defect can capture a hole from the valence-band top, which frees 1.61 eV. The atoms then move, by 1.7 amu^½ Å in mass-weighted distance, and give 1.21 eV to phonons, so the emission peaks at 0.40 eV. Of that relaxation, 0.33 eV is the correction for the cell's size, mostly for the ions' polarisation beyond it. The motion and its forces are only those within the cell. By the forces that set off that motion, the phonons' mean energy is 71 meV, and so the Huang–Rhys factor is 17. That makes the band 0.69 eV wide at half its height in the cold, and 0.74 eV at 300 K. The two states' parabolas cross 0.03 eV up, which is the classical barrier to capture without light. Any error in HSE06's gap passes into these energies. Stiff modes rule the phonons' mean energy, so the Huang–Rhys factor is a lower bound. This isn't the light of a transition within Cr's own d or f shells, which wasn't calculated. By these energies so much of what the capture frees goes to phonons that it would hardly give light, so its peak and width are only for information. This hybrid's light, as it's calculated here, wasn't checked against measurement.", "At a charge of +1 and −1 at least one starting structure didn't settle, or moved atoms too far out for this cell, and is left out. Where Cr has a partly filled d or f shell, its levels are less sure, since its starting structures and spins come from semilocal functionals, and a hybrid too can misplace such a shell. That near the valence-band top, and at so high a charge, (+2/+1) may not lie in the gap at all, given the error of the correction for the cell's size.", "HSE06 often makes so wide a gap too narrow, by a few tenths of an eV or, in the widest, by over 2 eV, so levels may lie further from one edge or both than is given, and one just inside the true gap may be missed."], "on DD-RSH-CAM": ["Our DFT code then relaxed the perfect cell and five of the defect's structures in DD-RSH-CAM, on the same lattice. The perfect cell's atoms moved by up to 0.02 Å, which gained 0.06 eV, and the defect's structures were given the same moves beforehand. The valence-band top and the gap of 4.49 eV are DD-RSH-CAM's by our DFT code for the crystal's own cell, whose atoms were relaxed likewise, but on a k-mesh and with its symmetry kept. That widened the gap by 0.06 eV. DD-RSH-CAM's share of exact exchange falls from 100% at short range to 24% at long range, which is the inverse of the crystal's electronic permittivity, and is half way between at 0.3 Å.", "At each structure's end our DFT code searched for a lower electronic state, with the net spin free. The atoms were held in that search, so it can miss a state that is lower only once they have moved. For the states that count it found none more than 0.03 eV lower.", "With r²SCAN, VASP also relaxed the states that are stable or nearly so in a larger supercell, of 175 atoms whose images lie 12.8 Å apart, and corrected them likewise. That changed their energies by +0.12 eV at +3, +0.08 eV at +2, +0.02 eV at +1 and +0.03 eV at 0. DD-RSH-CAM wasn't run in that cell, and its energies at those charges are given the same changes. Any other charge takes the change of the nearest one that was repeated.", "As the Fermi level rises through the gap, the defect's charge goes from +2 to +1, then 0, then −1. (+2/+1) lies 0.30 eV above the valence-band top and 4.18 eV below the conduction-band bottom. (+1/0) lies 1.92 eV above the valence-band top and 2.56 eV below the conduction-band bottom. (0/−1) lies 4.45 eV above the valence-band top and 0.04 eV below the conduction-band bottom.", "Counting from the valence-band top, the study from r²SCAN's energies, in HSE06's gap of 3.0 eV, has (+3/+2) at 0.23 eV; (+2/+1) at 0.76 eV; (+1/0) at 1.96 eV. That puts (+3/+2) 2.80 eV, (+2/+1) 2.27 eV and (+1/0) 1.06 eV below HSE06's conduction-band bottom.", "At a charge of +2, with one unpaired electron and 86% of the atoms' spin on one Cr, it has 5 O at 1.65 to 1.91 Å, where Ga had 5 O at 1.91 to 1.96 Å. At a charge of +1, with two unpaired electrons and 96% of the atoms' spin on one Cr, it has 5 O at 1.79 to 1.95 Å, where Ga had 5 O at 1.91 to 1.96 Å. At a charge of 0, with three unpaired electrons and 92% of the atoms' spin on one Cr, it has 5 O at 1.92 to 1.96 Å, where Ga had 5 O at 1.91 to 1.96 Å. At a charge of −1, with four unpaired electrons and 91% of the atoms' spin on one Cr, it has 5 O at 2.02 to 2.09 Å, where Ga had 5 O at 1.91 to 1.96 Å.", "The defect's own relaxation in DD-RSH-CAM gained 0.38 eV at +3, 0.17 eV at +2, 0.03 eV at +1, 0.01 eV at 0 and 0.15 eV at −1.", "At a charge of +1 the defect can capture an electron from the conduction-band bottom, which frees 2.56 eV. The atoms then move, by 1.7 amu^½ Å in mass-weighted distance, and give 1.55 eV to phonons, so the emission peaks at 1.01 eV. Of that relaxation, 0.33 eV is the correction for the cell's size, mostly for the ions' polarisation beyond it. The motion and its forces are only those within the cell. By the forces that set off that motion, the phonons' mean energy is 88 meV, and so the Huang–Rhys factor is 18. That makes the band 0.87 eV wide at half its height in the cold, and 0.90 eV at 300 K. The two states' parabolas cross 0.16 eV up, which is the classical barrier to capture without light. Any error in DD-RSH-CAM's gap passes into these energies. Stiff modes rule the phonons' mean energy, so the Huang–Rhys factor is a lower bound. This isn't the light of a transition within Cr's own d or f shells, which wasn't calculated. This hybrid's light, as it's calculated here, wasn't checked against measurement.", "At a charge of +1 and −1 at least one starting structure didn't settle, or moved atoms too far out for this cell, and is left out. Where Cr has a partly filled d or f shell, its levels are less sure, since its starting structures and spins come from semilocal functionals, and a hybrid too can misplace such a shell.", "The level (0/−1) lies so near the conduction-band bottom that the charge −1 may not be stable. In our tests on oxides of Zn, Cd or main-group metals, DD-RSH-CAM's gap was usually wider than the measured one, in nine of them by 0.7 eV on average. So this gap may be too wide, and levels may lie nearer one edge or both than is given."]}, "run_times": ["HSE06 single point, with a search for lower states, in our DFT code (63 atoms): 171 s on 8 vCPUs (AMD EPYC).", "HSE06 relaxation, with a search for lower states, in our DFT code (63 atoms): 124 s on 8 vCPUs (AMD EPYC).", "HSE06 band edges of the host in our DFT code (7 atoms): 11 s on 16 vCPUs (AMD EPYC).", "HSE06 relaxation of the host's own cell in our DFT code (7 atoms): 36 s on 8 vCPUs (AMD EPYC).", "HSE06 band edges of the host in our DFT code (7 atoms): 19 s on 8 vCPUs (AMD EPYC).", "HSE06 relaxation, with a search for lower states, in our DFT code, 3 runs (63 atoms): 23 to 36 s each on one H200.", "HSE06 relaxation, with a search for lower states, in our DFT code, 2 runs (63 atoms): 28 to 29 s each on one H100.", "DD-RSH-CAM single point, with a search for lower states, in our DFT code (63 atoms): 296 s on 8 vCPUs (AMD EPYC).", "DD-RSH-CAM relaxation, with a search for lower states, in our DFT code (63 atoms): 214 s on 8 vCPUs (AMD EPYC).", "DD-RSH-CAM band edges of the host in our DFT code (7 atoms): 19 s on 16 vCPUs (AMD EPYC).", "DD-RSH-CAM relaxation of the host's own cell in our DFT code (7 atoms): 60 s on 8 vCPUs (AMD EPYC).", "DD-RSH-CAM band edges of the host in our DFT code (7 atoms): 63 s on 8 vCPUs (Intel Xeon).", "DD-RSH-CAM relaxation, with a search for lower states, in our DFT code, 2 runs (63 atoms): 35 to 66 s each on one H100.", "DD-RSH-CAM relaxation, with a search for lower states, in our DFT code, 3 runs (63 atoms): 44 to 49 s each on one H200.", "HSE06 single point, with a search for lower states, in our DFT code (63 atoms): 22 s on one H200.", "DD-RSH-CAM single point, with a search for lower states, in our DFT code (63 atoms): 35 s on one H200.", "HSE06 single point of a reference in our DFT code, 2 runs (2 to 4 atoms): 29 to 37 s each on 8 vCPUs (AMD EPYC).", "r²SCAN single point, with a search for lower states, in our DFT code, 5 runs (63 atoms): 30 to 109 s each on 8 vCPUs (AMD EPYC, Intel Xeon).", "r²SCAN single point of a reference in our DFT code, 2 runs (2 to 4 atoms): 4 to 8 s each on 8 vCPUs (AMD EPYC).", "G₀W₀ of the host in our DFT code (7 atoms): 39 s on 16 vCPUs (AMD EPYC).", "G₀W₀ of a doped supercell in our DFT code (63 atoms): 55 s on 16 vCPUs (AMD EPYC)."]}